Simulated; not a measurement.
{"what": "The passage of one CH₄ molecule from the gas through monolayer h-BN with a four-atom hole (one N and its three neighbours) whose 6 rim atoms are replaced by O.", "series": ["Gases through monolayer h-BN with a four-atom hole (one N and its three neighbours) whose 6 rim atoms are replaced by O (the gas changes)", "CH₄ through openings in monolayer h-BN (the opening changes)"], "method": "Plane-wave PAW DFT in VASP 6.6.1, with Gaussian smearing of 0.01 eV, and a correction of the energy for the cell's dipole. Structures, and every value that names no other method, are from r²SCAN+rVV10 on Γ alone, at its own lattice constant. Structures, paths and vibrations are on quicker settings (450 eV, coarser grids and softer datasets), and the values under energies are single points at 500 eV. At each minimum and top the next lower total moment was tried too. So was the next higher, if the free guest and the empty sheet have that much, if moments were opposed, or if the gap for turning a spin was under 1.2 eV. Where a low-lying state had two or more unpaired electrons on separate atoms, one start with those opposed was tried as well. The values of HSE06+D3(BJ), rev-vdW-DF2, RPBE+D3(0) are single points at those structures, from r²SCAN+rVV10's lowest spin state and any of another total within 0.4 eV, and not their own minima or saddles. D3 is added by the library dftd3, with no three-body term. The periodic cell is neutral, with one guest, and the sheet free-standing, with no substrate or field. Spin is collinear, with no spin–orbit coupling. Energies are static, with no zero-point or thermal terms, except where they say so.", "search": "The learned potential PET-MAD-S 1.6 proposed the structures. It relaxed the gas from 36 random places and turns within the sheet, each at a fixed height and within 2.7 Å of the defect's middle, and from ten above it. From 1 of the lowest of those in which the gas and the sheet stayed whole, it pulled the gas out to both sides, which gave 1 whole way through. r²SCAN+rVV10 followed the lowest from end to end, by our own optimiser: each image was relaxed across the path, with a spring to its proposed place, and the saddles of any highest humps were then converged with no spring. A saddle's order was tested only in the gas's own vibrations. Minima were relaxed in r²SCAN+rVV10 with every atom free and the cell fixed. No way was tried on which the gas comes out in pieces or changes atoms with the sheet, and reactions weren't searched for, so a lower route or minimum may exist.", "lab_check": "This kind missed four of its five marks against measurements, in r²SCAN+rVV10, one of them only for want of two rates. The barriers out of bilayer silica's cage for Ar, Kr and Xe are 1% under, 11% over and 22% over those that we infer from release temperatures on Ru (Zhong et al., Adv. Funct. Mater. 29, 1806583), so their rise from Ar to Xe is 57% too steep. Ten wells on graphene are 19% deeper in all than values scaled from graphite's, and neon's twice as deep. Three wells' heights are within 4%. Of twelve measured limits on rates through perfect sheets, ten are met, and for two we have no rate. We found no measured barrier for a known vacancy, boundary or hole, so those are unchecked.", "known_errors": "The search can miss a lower path or minimum. Eight random cases were searched again, harder and from another seed: seven gave the same within 2 meV, and one a top 16% higher. In cells 1.8 times as large, three cases on graphene and h-BN had tops and wells within 7%. The other functionals are at the main one's lattice constant, so part of their spread is strain. In graphene and h-BN, RPBE gains about 0.8 eV for each Å by which the sheet's bonds lengthen in all, which can be most of a low barrier, and rev-vdW-DF2 a third of that. On the chalcogenides that turns the relaxations' noise into up to 0.01 eV, or all of helium's well. ", "definitions": "Energies count from the free, relaxed gas and the empty sheet, unless they say otherwise. The path runs from above the sheet to below it. A height is that of the gas's centre of mass over the sheet's middle plane, as that lies about the opening. A well is a minimum in which the gas is whole, and none of its atoms lies within 1.2 times their covalent radii's sum of one of the sheet's. A minimum that fails that test counts as bonded, but for a noble gas's. The energy that is simply called the well's is that of the lowest before the path's first hump, or where the faces are alike, of any deeper one after its last, whose mirror image would come first. One within the opening is any between the first and last humps, and can lie outside the sheet. The contacts are the shortest, and the tightest for the atoms' covalent radii, and needn't be whole shells. An element's widening is the mean move, away from the gas and within the sheet's plane, of its atom that is nearest to the gas and any up to 0.3 Å further.", "empty_sheet": {"cell": "B33O6N29", "lattice_constant_A": 2.498, "faces_are_alike": true, "widest_straight_channel_radius_to_the_nuclei_A": 2.55, "buckling_A": 0.01, "cell_moment_muB": 0, "gap_between_the_cells_levels_at_Γ_eV": {"r²SCAN+rVV10": 5.37, "HSE06+D3(BJ)": 5.85}, "about": "It was relaxed from the lowest form that an earlier search, in our DFT code, had found from starts near the plain cut. One whose atoms have hopped to other sites could be lower.", "largest_move_as_the_opening_relaxed_A": 0.1}, "free_gas": {"bonds_A": ["C–H 1.090", "C–H 1.090", "C–H 1.090", "C–H 1.090"], "moment_muB": 0}, "energies": {"top_over_the_free_gas_eV": {"r²SCAN+rVV10": 1.88, "HSE06+D3(BJ)": 1.98, "rev-vdW-DF2": 1.92, "RPBE+D3(0)": 1.97}, "well_over_the_free_gas_eV": {"r²SCAN+rVV10": -0.163, "HSE06+D3(BJ)": -0.146, "rev-vdW-DF2": -0.145, "RPBE+D3(0)": -0.141}, "top_over_the_well_eV": {"r²SCAN+rVV10": 2.04, "HSE06+D3(BJ)": 2.13, "rev-vdW-DF2": 2.06, "RPBE+D3(0)": 2.11}}, "agreement": {"top_over_the_free_gas": "The 4 functionals span 0.10 eV (5% of r²SCAN+rVV10's value), and agree on the sign.", "well_over_the_free_gas": "The 4 functionals span 0.022 eV (13% of r²SCAN+rVV10's value), and agree on the sign."}, "the_gas's_vibrations_per_cm": {"about": "Harmonic, with the sheet held still, and negative where imaginary. Those under about 100 are within the noise.", "free": [1318, 1319, 1320, 1554, 1557, 3023, 3142, 3143, 3145], "at_the_top": [140, 320, 408, 462, 508, 1329, 1335, 1383, 1571, 1596, 3118, 3215, 3312, 3372], "along_the_path": -186}, "what_zero_point_energy_would_add_to_the_top_eV": 0.158, "rates": {"about": "Passages a second through one opening, from the gas at 1 bar, by harmonic transition-state theory with no tunnelling: the prefactor times exp(−top/kT). The prefactor has the ideal gas's free energy, and its vibrations and zero-point energy, free and at the top, with the sheet held still and soft or imaginary modes taken as at least 50 cm⁻¹. It counts one saddle, however many alike there are, and assumes that the opening is empty, so it's rough, by a factor of ten or more. A method whose rate would exceed that at which the gas arrives at the channel is left out.", "at_25_C": {"the_gas's_entropy_J_per_mol_K": 186, "log10_of_arrivals_per_s": 8.9, "log10_of_the_prefactor_per_s": 2.7, "log10_of_the_rate_per_s": {"r²SCAN+rVV10": -29.1, "HSE06+D3(BJ)": -30.7, "rev-vdW-DF2": -29.7, "RPBE+D3(0)": -30.6}, "spread_in_decades": 1.7}, "at_400_C": {"the_gas's_entropy_J_per_mol_K": 222, "log10_of_arrivals_per_s": 8.7, "log10_of_the_prefactor_per_s": 4.1, "log10_of_the_rate_per_s": {"r²SCAN+rVV10": -10.0, "HSE06+D3(BJ)": -10.7, "rev-vdW-DF2": -10.3, "RPBE+D3(0)": -10.7}, "spread_in_decades": 0.7}}, "well_before_the_top": {"height_A": 2.44, "from_the_axis_A": 0.02, "own_bonds_A": ["C–H 1.091", "C–H 1.091", "C–H 1.088", "C–H 1.091"], "closest_contacts_A": ["H to O 2.88", "H to O 2.88", "H to O 2.90", "H to O 2.90", "H to O 2.91", "H to O 2.91"], "bader_charge_e": 0.0, "largest_move_of_a_sheet_atom_A": 0.03, "cell_moment_muB": 0, "gap_between_the_cells_levels_at_Γ_eV": {"r²SCAN+rVV10": 5.37, "HSE06+D3(BJ)": 5.84}}, "top_of_the_path": {"height_A": 0.07, "from_the_axis_A": 0.13, "own_bonds_A": ["C–H 1.084", "C–H 1.069", "C–H 1.079", "C–H 1.068"], "closest_contacts_A": ["H to O 2.00", "H to O 2.04", "H to O 2.08", "H to O 2.12", "H to O 2.14", "C to O 2.64"], "bader_charge_e": 0.0, "widening_A": {"O": 0.09}, "largest_move_of_a_sheet_atom_A": 0.73, "cell_moment_muB": 0, "gap_between_the_cells_levels_at_Γ_eV": {"r²SCAN+rVV10": 5.38, "HSE06+D3(BJ)": 5.86}, "energy_of_deforming_the_sheet_alone_eV": 0.64}, "path": {"about": "In r²SCAN+rVV10 on the quicker settings, with the smearing's entropy. Here energies count from the first image, in which the gas is already near the sheet, at about -0.08 eV from the free gas. The images include the saddles that were climbed. The others are only roughly relaxed, on springs, and can lie a few per cent over those. Of two humps that mirror each other only one was climbed.", "images_height_A": [3.65, 3.12, 2.58, 2.07, 1.66, 1.14, 0.68, 0.07, -0.24, -0.7, -1.13, -1.66, -2.07, -2.59, -3.12, -3.65], "images_eV": [0.0, -0.04, -0.08, -0.05, 0.1, 0.57, 1.34, 1.94, 1.83, 1.26, 0.56, 0.11, -0.05, -0.08, -0.04, 0.0], "saddles": [{"height_A": 0.07, "eV": 1.94}]}, "structures": {"about": "Cartesian positions in Å, from r²SCAN+rVV10, of the guest and then of 24 of the sheet's atoms about its way.", "cell": [[14.99, 0.0, 0.0], [-7.495, 12.982, 0.0], [0.0, 0.0, 14.0]], "empty": ["B -2.44 2.88 0.00", "O -1.20 2.25 0.00", "B 1.27 -3.55 0.00", "N 2.50 -4.32 0.00", "O 1.35 -2.17 0.00", "O 2.55 -0.08 0.00", "B 0.00 2.92 0.00", "O 1.20 2.25 0.00", "N 0.00 4.36 0.00", "B 2.53 -1.46 0.00", "N 3.77 -2.18 0.00", "B 3.71 0.67 0.00", "N 4.99 -0.01 0.00", "B 2.44 2.88 0.00", "N 3.69 2.13 0.00", "N -2.50 -4.32 0.00", "N -3.77 -2.18 0.00", "B -3.71 0.67 0.00", "O -2.55 -0.08 0.00", "N -3.69 2.13 0.00", "B -1.27 -3.55 0.00", "N 0.00 -4.26 0.00", "B -2.53 -1.46 0.00", "O -1.35 -2.17 0.00"], "well_before_the_top": ["C 0.01 0.01 2.42", "H 0.01 -1.01 2.80", "H -0.86 0.54 2.80", "H -0.01 -0.01 1.33", "H 0.92 0.52 2.76", "B -2.44 2.88 -0.02", "O -1.20 2.25 -0.03", "B 1.27 -3.55 -0.01", "N 2.50 -4.32 0.00", "O 1.35 -2.17 -0.03", "O 2.55 -0.09 -0.03", "B 0.00 2.92 -0.02", "O 1.20 2.25 -0.03", "N 0.00 4.36 0.01", "B 2.53 -1.46 -0.02", "N 3.77 -2.18 0.01", "B 3.71 0.67 -0.02", "N 4.99 -0.01 0.00", "B 2.44 2.88 -0.02", "N 3.68 2.13 -0.02", "N -2.50 -4.32 0.00", "N -3.77 -2.18 0.01", "B -3.71 0.67 -0.01", "O -2.55 -0.09 -0.02", "N -3.68 2.13 -0.01", "B -1.27 -3.55 -0.01", "N 0.00 -4.25 -0.01", "B -2.53 -1.46 -0.01", "O -1.35 -2.17 -0.02"], "top_of_the_path": ["C 0.05 -0.12 0.15", "H 0.70 -0.72 0.78", "H -0.65 0.39 0.78", "H -0.46 -0.77 -0.54", "H 0.64 0.57 -0.41", "B -2.45 2.91 0.36", "O -1.20 2.33 0.47", "B 1.28 -3.56 -0.29", "N 2.51 -4.33 -0.17", "O 1.41 -2.24 -0.69", "O 2.64 -0.11 -0.69", "B 0.01 2.97 0.30", "O 1.24 2.33 0.33", "N 0.00 4.38 0.08", "B 2.57 -1.49 -0.58", "N 3.79 -2.19 -0.31", "B 3.74 0.67 -0.36", "N 5.01 -0.01 -0.23", "B 2.46 2.90 0.02", "N 3.68 2.12 -0.16", "N -2.51 -4.33 0.03", "N -3.80 -2.19 0.19", "B -3.75 0.66 0.45", "O -2.65 -0.14 0.72", "N -3.69 2.13 0.38", "B -1.29 -3.57 0.19", "N 0.00 -4.23 -0.05", "B -2.58 -1.51 0.52", "O -1.43 -2.26 0.62"]}, "run_times": ["r²SCAN+rVV10 relaxations of the perfect sheet's unit in VASP, at eight lattice constants (2 atoms): 412 s on 8 vCPUs (AMD EPYC).", "r²SCAN+rVV10 relaxation in VASP, with any trials of other spin states, 5 runs (68 to 73 atoms): 237 to 1,205 s each on 16 vCPUs (AMD EPYC, Intel Xeon).", "r²SCAN+rVV10 relaxation in VASP, with any trials of other spin states (5 atoms): 128 s on 8 vCPUs (AMD EPYC).", "a search for resting places and paths, by the learned potential PET-MAD-S 1.6 (73 atoms): 462 s on 8 vCPUs (Intel Xeon).", "r²SCAN+rVV10 relaxation of one image across its path, in VASP, 16 runs (73 atoms): 194 to 1,054 s each on 16 vCPUs (AMD EPYC, Intel Xeon).", "r²SCAN+rVV10 search for a saddle in VASP, with the guest's vibrations and any trials of other spin states there (73 atoms): 2,667 s on 16 vCPUs (AMD EPYC).", "single points in VASP, with any trials of other spin states, by r²SCAN+rVV10, rev-vdW-DF2, RPBE+D3(0), 3 runs (68 to 73 atoms): 576 to 1,072 s each on 16 vCPUs (AMD EPYC).", "single points in VASP, with any trials of other spin states, by r²SCAN+rVV10, HSE06+D3(BJ), 3 runs (68 to 73 atoms): 339 to 415 s each on 32 vCPUs (AMD EPYC).", "single points in VASP, with any trials of other spin states, by r²SCAN+rVV10 (68 atoms): 255 s on 16 vCPUs (AMD EPYC).", "the guest's vibrations by finite differences, in r²SCAN+rVV10, in VASP (5 atoms): 1,529 s on 8 vCPUs (AMD EPYC).", "single points in VASP, with any trials of other spin states, by r²SCAN+rVV10, rev-vdW-DF2, RPBE+D3(0) (5 atoms): 155 s on 8 vCPUs (AMD EPYC).", "single points in VASP, with any trials of other spin states, by r²SCAN+rVV10, HSE06+D3(BJ) (5 atoms): 197 s on 8 vCPUs (AMD EPYC).", "single points in VASP, with any trials of other spin states, by r²SCAN+rVV10 (5 atoms): 59 s on 8 vCPUs (Intel Xeon)."]}